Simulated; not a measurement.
{"formula": "Nb5Pt4Zn", "space_group": "P4/mmm", "property": "optical response and colour of a metal", "method": {"name": "r²SCAN", "program": "dft", "known_error": "In our tests on 21 metals, its reflectance near 633 nm missed the measured one by 4 percentage points in the median, but by 19 to 28 in copper, TiN and AuAl₂, and in an earlier test by 38 in VN."}, "notes": ["The spectrum is that of independent particles, without local fields or spin–orbit coupling. The free electrons' damping isn't calculated, but taken as 0.1 eV. The transitions between bands are smeared by 0.1 eV, and their lifetimes, which would smooth peaks and dips, are left out.", "A reflectance is a flat surface's at normal incidence, and the colour is that of its mirror reflection in daylight. They and ε are means over polarisations. The film is free-standing and has that mean ε, and the sunlight is AM1.5G. The sphere is far smaller than the wavelength, and a value for a range is a mean over photon energy.", "The lowest plasmon is taken as the first energy at which ε₁ rises through zero with an ε₂ under 2, or under 5 if that zero is sharp. The strongest peak of energy loss can lie far higher. Over 8 eV ε₁ often grazes zero, so the plasmon can be many eV wide, and another zero could have counted. Its energy hasn't been tested against measurement."], "structure": {"cell": {"a": 2.807, "c": 20.407}, "sites": [["Nb", "1a", 0, 0, 0], ["Nb", "2g", 0, 0, 0.2015], ["Nb", "2g", 0, 0, 0.4031], ["Pt", "2h", 0.5, 0.5, 0.1008], ["Pt", "2h", 0.5, 0.5, 0.3013], ["Zn", "1d", 0.5, 0.5, 0.5]], "relaxed_in": "r²SCAN", "starting_structure": "a calculated one from the Alexandria database"}, "values": {"unscreened_plasma_energy_of_free_electrons_eV": 5.74, "least_unscreened_plasma_energy_over_polarisations_eV": 3.92, "polarisation_of_plasmon_and_onset": "across c", "lowest_plasmon_eV": 13.99, "interband_onset_eV": null, "reflectance_percent": {"450 nm": 55, "550 nm": 60, "633 nm": 63, "650 nm": 63}, "permittivity_at_633_nm": {"ε1": -6.5, "ε2": 30}, "interband_ε2": {"0.5 eV": 50, "0.75 eV": 33, "1 eV": 32, "1.25 eV": 35, "1.5 eV": 38, "2 eV": 28, "3 eV": 18, "5 eV": 12}, "plasmonic_quality_−ε1/ε2_at_633_nm": 0.22, "colour_CIELAB": {"L*": 82, "a*": 1, "b*": 5, "C*": 5}, "sunlight_absorbed_by_an_opaque_piece_percent": 37, "daylight_through_a_10_nm_film_percent": 17, "width_of_hyperbolic_range_eV": 0.0, "absorption_of_a_small_sphere_in_water_um2_per_um3": {"400 to 700 nm": 12, "700 to 1350 nm": 4.0}, "mean_interband_ε2_from_800_to_2500_nm": 36}, "ground_state": {"method": "r²SCAN", "program": "dft", "energy_above_hull_meV_per_atom": 36, "magnetic_order": "none"}, "notes_on_the_results": {"notes": ["The free electrons' plasma energy is 5.74 eV (6.5 across c and 3.9 along c). The plasmon is given for light polarised across c, where the crystal conducts best. That polarisation's ε₁ first rises through zero at 1.05 eV, but with an ε₂ of 38 that is too damped to count as a plasmon. The lowest zero that is sharp, or has little loss, is the plasmon at 13.99 eV.", "Up to 8 eV, the mean ε₂ of the transitions between bands has a local peak of 40 at 1.6 eV. For light polarised across c, the ε₂ of the transitions between bands is already over 1 at 0.3 eV, the lowest energy that is looked at, so no onset is given. A clear window, in which it stays under 1 just above the plasmon, is looked for only where the plasmon lies under 5 eV.", "At 633 nm, by axis, ε is −9.1 + 36i across c and −1.3 + 18i along c. Depending on the polarisation, it reflects 67% across c and 54% along c, a contrast of 13 points.", "The absorption of a small sphere of it in water has no strong, clear peak between 0.5 and 5 eV, but rises to 41 μm² per μm³ by 5 eV. The sphere's plasmon needs ε₁ near −3.5 and a small ε₂.", "From 2.06 eV to 5.12 eV, ε₁ is negative for one polarisation and positive for another, and that is the widest of several such stretches. But to count as hyperbolic it has to be larger in size than ε₂ in both, and no such range is 0.05 eV wide. Within that stretch it comes nearest at 4.59 eV, where ε is −4.4 + 12i across c and 4.4 + 12i along c."]}, "run_times": {"this_property": ["r²SCAN single point with independent-particle optics (10 atoms, 484 k-points, 242-point k-mesh for the optics, 171 bands, k·p interpolation between the k-points): 3.7 min on 4 vCPUs (AMD EPYC)."]}}